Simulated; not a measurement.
{"formula": "Ti3PtC2", "space_group": "P6_3/mmc", "property": "optical response and colour of a metal", "method": {"name": "r²SCAN", "program": "dft", "known_error": "In our tests on 21 metals, its reflectance near 633 nm missed the measured one by 4 percentage points in the median, but by 19 to 28 in copper, TiN and AuAl₂, and in an earlier test by 38 in VN."}, "notes": ["The spectrum is that of independent particles, without local fields or spin–orbit coupling. The free electrons' damping isn't calculated, but taken as 0.1 eV. The transitions between bands are smeared by 0.1 eV, and their lifetimes, which would smooth peaks and dips, are left out.", "A reflectance is a flat surface's at normal incidence, and the colour is that of its mirror reflection in daylight. They and ε are means over polarisations. The film is free-standing and has that mean ε, and the sunlight is AM1.5G. The sphere is far smaller than the wavelength, and a value for a range is a mean over photon energy. The dip is the lowest clear local minimum from 390 to 750 nm, and its place is only rough.", "The lowest plasmon is taken as the first energy at which ε₁ rises through zero with an ε₂ under 2, or under 5 if that zero is sharp. The strongest peak of energy loss can lie far higher. Over 8 eV ε₁ often grazes zero, so the plasmon can be many eV wide, and another zero could have counted. Its energy hasn't been tested against measurement."], "values": {"unscreened_plasma_energy_of_free_electrons_eV": 3.94, "least_unscreened_plasma_energy_over_polarisations_eV": 3.27, "polarisation_of_plasmon_and_onset": "across c", "lowest_plasmon_eV": 11.35, "interband_onset_eV": null, "reflectance_percent": {"450 nm": 43, "550 nm": 52, "633 nm": 56, "650 nm": 55}, "permittivity_at_633_nm": {"ε1": 2.0, "ε2": 25}, "dip_in_reflectance": {"wavelength_nm": 440, "reflectance_percent": 42}, "interband_ε2": {"0.5 eV": 59, "0.75 eV": 37, "1 eV": 29, "1.25 eV": 22, "1.5 eV": 22, "2 eV": 24, "3 eV": 16, "5 eV": 10}, "colour_CIELAB": {"L*": 78, "a*": 1, "b*": 9, "C*": 9}, "sunlight_absorbed_by_an_opaque_piece_percent": 45, "daylight_through_a_10_nm_film_percent": 24, "width_of_hyperbolic_range_eV": 0.0, "absorption_of_a_small_sphere_in_water_um2_per_um3": {"400 to 700 nm": 13, "700 to 1350 nm": 5.3}, "mean_interband_ε2_from_800_to_2500_nm": 31}, "structure": {"cell": {"a": 3.041, "c": 18.176}, "sites": [["Ti", "2a", 0, 0, 0], ["Ti", "4f", "1/3", "2/3", 0.1332], ["Pt", "2b", 0, 0, 0.25], ["C", "4f", "1/3", "2/3", 0.5713]], "relaxed_in": "r²SCAN", "starting_structure": "a calculated one, made by putting other elements into a structure from the Materials Project or the Crystallography Open Database and relaxing it with the learned potential PET-OMat"}, "ground_state": {"method": "r²SCAN", "program": "dft", "energy_above_hull_meV_per_atom": 36, "magnetic_order": "none"}, "notes_on_the_results": {"notes": ["The free electrons' plasma energy is 3.94 eV (4.2 across c and 3.3 along c). The plasmon is given for light polarised across c, where the crystal conducts best. That polarisation's ε₁ first rises through zero at 1.10 eV, but with an ε₂ of 23 that is too damped to count as a plasmon. The lowest zero that is sharp, or has little loss, is the plasmon at 11.35 eV.", "Up to 8 eV, the mean ε₂ of the transitions between bands has local peaks of 17 at 3.1 eV and 16 at 4.2 eV. For light polarised across c, the ε₂ of the transitions between bands is already over 1 at 0.3 eV, the lowest energy that is looked at, so no onset is given. A clear window, in which it stays under 1 just above the plasmon, is looked for only where the plasmon lies under 5 eV.", "At 633 nm, depending on the polarisation, it reflects 58% across c and 50% along c, a contrast of 8 points.", "Between 0.5 and 5 eV, a small sphere of it in water absorbs with its most prominent peak at 2.70 eV, where its cross-section for each volume is 18 μm² per μm³ and ε is 0.62 + 14i for the polarisation that absorbs most. By 5 eV that cross-section has risen further, to 51. The sphere's plasmon needs ε₁ near −3.5 and a small ε₂.", "From 4.16 eV to 4.59 eV, ε₁ is negative for one polarisation and positive for another, and that is the widest of several such stretches. But to count as hyperbolic it has to be larger in size than ε₂ in both, and no such range is 0.05 eV wide. Within that stretch it comes nearest at 4.30 eV, where ε is −2.2 + 15i across c and 2.3 + 17i along c."]}, "run_times": {"this_property": ["r²SCAN single point with independent-particle optics (12 atoms, 588 k-points, 151 bands, k·p interpolation between the k-points): 1.7 min on 4 vCPUs (AMD EPYC)."]}}